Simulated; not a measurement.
{"formula": "Ba3Sb2O6", "space_group": "C2/m", "property": "relaxed structure and formation energy", "method": {"name": "r²SCAN", "program": "dft", "known_error": "On oxides and halides in our tests, it missed measured formation enthalpies by 0.07 eV per atom and volumes by 1% on average. Its competing phases and elements may have used any of our builds. Put on one zero, their energies agreed within 0.13 meV per atom in nine of ten, but about one magnetic run in fifty ended in another state."}, "notes": ["A learned potential took the relaxation's first steps, and DFT finished it. No distortion of lower symmetry was looked for, except any that an order of spins or orbitals brings, so the crystal may be unstable against one.", "The values with spin–orbit coupling rest on a further run, with no atom moved. All the others leave it out.", "The hull is built from a list of measured and predicted phases of these elements, in the same method. Most of those were relaxed by a learned potential and then loosely by DFT, which in a few left the potential's cell as it was.", "A label such as Ba1 counts that element's sites, in the structure's order.", "The formation energy is relative to bcc Ba, rhombohedral Sb and O₂ molecules.", "The gap in r²SCAN is typically 20 to 30% too narrow, by our tests."], "values": {"formation_energy_eV_per_atom": -2.305, "energy_above_hull_meV_per_atom": 94, "cohesive_energy_eV_per_atom": 4.87, "band_gap_eV": 1.57, "gap_is_direct": true, "least_direct_gap_eV": 1.57, "density_g_per_cm3": 6.05, "volume_Å3_per_atom": 18.75, "magnetic_order": "none", "formation_energy_with_spin_orbit_eV_per_atom": -2.3, "band_gap_with_spin_orbit_eV": 1.57, "least_direct_gap_with_spin_orbit_eV": 1.57, "dimensions_of_bonding": 3, "is_polar": false, "nearest_neighbours_Å": {"Sb–O": 1.99, "Ba–O": 2.55}, "neighbours": {"Ba1": "8 O (4 at 2.91 and 4 at 3.10 Å) [distorted BaO₈ cube]", "Ba2": "9 O at 2.55 to 3.41 Å", "Sb": "5 O (3 at 1.99 and 2 at 2.54 Å) [SbO₃ trigonal pyramid]", "O1": "1 Sb at 1.99 Å and 5 Ba (1 at 2.55 and 4 at 2.93 to 3.41 Å)", "O2": "2 Sb at 1.99 and 2.54 Å (177° apart) and 4 Ba (2 at 2.85, 1 at 2.91 and 1 at 3.10 Å)"}, "shortest_distances_of_other_pairs_Å": {"Ba–Sb": 3.54, "Ba–Ba": 3.64, "Sb–Sb": 3.78}, "lowest_mixture_of_other_formulas": [{"formula": "Ba2Sb2O5", "space_group": "Pnma", "share_of_atoms": 0.818, "formation_energy_eV_per_atom": -2.276, "structure_is_from": "the Materials Project"}, {"formula": "BaO", "space_group": "Fm-3m", "share_of_atoms": 0.182, "formation_energy_eV_per_atom": -2.759, "structure_is_from": "the Materials Project"}], "energy_above_that_mixture_meV_per_atom": 59}, "measured": ["Measured on Ba3Sb2O6 (P-1): volume 20.26 Å³/atom (diffraction)."], "structure": {"cell": {"a": 6.326, "b": 6.496, "c": 10.371, "beta": 104.54}, "sites": [["Ba", "2a", 0, 0, 0], ["Ba", "4i", 0.1782, 0, 0.3623], ["Sb", "4i", 0.3971, 0, 0.8126], ["O", "4i", 0.2745, 0, 0.6165], ["O", "8j", 0.1127, 0.2784, 0.8079]], "relaxed_in": "r²SCAN", "before_relaxation": {"source": "a calculated one from the Alexandria database", "space_group": "C2/m", "cell": {"a": 6.389, "b": 6.535, "c": 10.574, "beta": 105.07}, "sites": [["Ba", "2a", 0, 0, 0], ["Ba", "4i", 0.1759, 0, 0.3618], ["Sb", "4i", 0.3994, 0, 0.8111], ["O", "4i", 0.2773, 0, 0.615], ["O", "8j", 0.1188, 0.276, 0.8097]]}}, "notes_on_the_results": {"notes": ["Through its 8 O, Ba1 shares faces with 2 Ba, edges with 4 Ba and 8 Sb, and corners with 8 Ba. Through its 9 O, Ba2 shares faces with 5 Ba and 4 Sb, edges with 4 Ba, and corners with 8 Ba and 1 Sb. Through its 5 O, Sb shares faces with 4 Ba, edges with 4 Ba, and corners with 1 Ba and 4 Sb (Sb–O–Sb 177°).", "The crystal lies 94 meV per atom above another structure of this formula, a measured one (COD 7222747) in space group P-1. That structure has a formation energy of −2.399 eV per atom and 20.4 Å³ per atom, and is listed with 33 atoms in its primitive cell. On its own mesh of k-points, that structure's gap is 3.2 eV in r²SCAN.", "No moments survive from a start with parallel spins.", "The band gap is direct, at the zone-boundary point k = (0, 1, 0). Here k is in the reciprocal axes of the conventional cell."]}, "run_times": {"relaxation_and_ground_state": ["The learned potential PET-MAD, first guess at the structure, which DFT may not use (11 atoms): 19 s on 4 vCPUs (Intel Xeon).", "r²SCAN single point, 3 runs (11 atoms): from 8 s (30 k-points) to 14 s (192 k-points) on 4 vCPUs (AMD EPYC), summing to 33 s.", "r²SCAN relaxation (11 atoms, 48 k-points, 6 steps): 14 s on 4 vCPUs (AMD EPYC).", "r²SCAN single point with band energies (11 atoms, 48 k-points, bands at 104 k-points): 7 s on 16 vCPUs (AMD EPYC).", "r²SCAN single point with band energies, 2 runs (11 atoms, 48 k-points): 8 s (bands at 16 k-points) and 9 s (bands at 15 k-points) on 4 vCPUs (AMD EPYC).", "r²SCAN+SOC single point with band energies (11 atoms, 30 k-points, bands at 11 k-points): 8 s on 16 vCPUs (AMD EPYC).", "Together these used 9.5 vCPU-minutes."]}}